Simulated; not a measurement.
{"formula": "Ho4CoCd", "space_group": "F-43m", "property": "Bader charges", "method": {"name": "r²SCAN, with Bader's analysis of the density", "program": "our DFT code", "known_error": "In our tests on ten compounds of lanthanides with 4f in the core, our DFT code's charge on the lanthanide was 0.03 to 0.08 e higher than VASP's, and no other element's differed by more."}, "notes": ["Sites are numbered by element in the order of the structure's list, and are given only where an element's atoms differ by 0.05 e or more.", "A Bader charge is not an oxidation state: in a salt it's usually smaller, and in an alloy it also counts how the atoms share the space.", "Our own script averages the atoms' charges, and gives any maximum of the density on a bond between two like atoms of a non-metal or metalloid to those atoms.", "Electrons between the atoms, as in an electride, count as an atom's unless the density has a maximum there.", "The remaining notes are on the crystal's structure and ground state.", "Ho is calculated as trivalent, with its 4f electrons held in the core, so their moment and levels are left out. Its PAW file is pslibrary's, regenerated with an added f projector that was set by agreement with VASP."], "values": {"mean_charges_e": {"Ho": 0.9, "Co": -2.19, "Cd": -1.35}, "charges_of_unlike_sites_e": {"Ho1": 1.09, "Ho2": 0.72, "Ho3": 0.95}, "mean_basin_volumes_Å3": {"Ho": 22.1, "Co": 26.6, "Cd": 30.6}, "electrons_outside_the_atoms_per_formula_unit": null}, "structure": {"cell": {"a": 13.267}, "sites": [["Ho", "16e", 0.0963, 0.0963, 0.0963], ["Ho", "24f", 0.311, 0, 0], ["Ho", "24g", 0.5615, 0.25, 0.25], ["Co", "16e", 0.8905, 0.8905, 0.8905], ["Cd", "16e", 0.3299, 0.3299, 0.3299]], "relaxed_in": "r²SCAN", "starting_structure": "a calculated one from the Materials Project"}, "ground_state": {"method": "r²SCAN", "program": "our DFT code", "energy_above_hull_meV_per_atom": 0, "magnetic_order_without_4f_moments": "none"}, "notes_on_the_results": {"notes": ["The density has maxima away from the nuclei, whose electrons belong to no atom.", "Some maxima of the density away from the nuclei are so faint that a small change of the density could remove them, so we give no value for the electrons outside the atoms. Summed over a formula unit's atoms, the charges equal the number of those electrons, so the mean charges share that doubt.", "The remaining notes are on the crystal's structure and ground state.", "In r²SCAN the crystal came out without moments, but a metal with much Ho can have a lower state with weak 5d moments, as the element has. Its formation energy, and any height above the hull, would then be slightly too high."]}, "run_times": {"this_property": ["Our DFT code, r²SCAN single point with Bader charges (24 atoms, 6×6×6 k-mesh): 45 s on 16 vCPUs (AMD EPYC)."]}}